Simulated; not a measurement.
{"formula": "Ba2Cu2AlF12", "space_group": "P-1", "property": "refractive index and optical absorption", "method": {"name": "r²SCAN by independent particles, moved to HSE06's gap, without excitons, local fields, phonons or spin–orbit coupling", "program": "dft", "known_error": "We have no test on magnets, and in our tests on 54 other crystals with direct gaps over 1.2 eV, it missed the refractive index measured below the gap by 3% on average."}, "notes": ["HSE06 can hold up moments and open a false gap in a compound of more than divalent copper that is really a metal.", "The onsets share the error of HSE06's gap. In our tests on 44 magnetic insulators of 3d metals, HSE06 missed the measured gap, mostly an edge of absorption, by 0.7 eV on average, and was usually too wide.", "The remaining notes are on the crystal's structure and ground state.", "r²SCAN can choose the wrong magnetic order, or give one to a crystal that really has none."], "caution": "Some of these results are doubtful; see the notes after them.", "values": {"refractive_index_at_long_wavelengths": 1.95, "electronic_permittivity": 3.98, "refractive_index_at_589_nm": 1.57, "refractive_index_at_589_nm_by_polarisation": {"at 57° from b": 1.35, "at 16° from a": 1.64, "at 33° from c": 1.71}, "birefringence_at_long_wavelengths": 0.894, "birefringence_at_589_nm": 0.366, "abbe_number": null, "onset_of_direct_absorption_at_1_per_μm_eV": 0.91, "onset_above_band_gap_eV": 0.08, "onset_of_direct_absorption_at_10_per_μm_eV": 0.92, "direct_absorption_at_589_nm_per_μm": 0.098, "efficiency_of_an_ideal_solar_cell_0.5_μm_thick_by_direct_absorption_percent": 6.5}, "structure": {"cell": {"a": 5.196, "b": 6.824, "c": 7.37, "alpha": 64.43, "beta": 70.61, "gamma": 73.6}, "sites": [["Ba", "2i", 0.2027, 0.2957, 0.2628], ["Cu", "2i", 0.4482, 0.7264, 0.3274], ["Al", "1a", 0, 0, 0], ["F", "2i", 0.0454, 0.7296, 0.0056], ["F", "2i", 0.1007, 0.8937, 0.2454], ["F", "2i", 0.2544, 0.4689, 0.5372], ["F", "2i", 0.323, 0.8526, 0.528], ["F", "2i", 0.3597, 1.0179, 0.8553], ["F", "2i", 0.4569, 0.4111, 0.8596]], "relaxed_in": "r²SCAN", "starting_structure": "a guess, made by putting other elements into another crystal's structure, and relaxing or resizing it with learned potentials"}, "ground_state": {"method": "r²SCAN", "program": "dft", "energy_above_hull_meV_per_atom": 0, "magnetic_order": "antiferromagnetic", "kind_of_order_is_decided_in_this_method": false}, "notes_on_the_results": {"notes": ["Every transition is moved up by 0.61 eV, which makes the least direct gap 0.91 eV, as in HSE06. The band gap in HSE06 is 0.82 eV, and without phonons nothing is absorbed between the two.", "The transition across r²SCAN's least direct gap is weak: its Kane energy 2|p|²/m is 0.02 eV, as a mean over polarisations. No transition at that point up to 3.0 eV higher has a mean Kane energy of 1 eV. But absorption is strong just above that gap, so the transition across the least direct gap doesn't describe the edge.", "Some polarisation reaches 1 per μm at 0.91 eV, but from 1.07 to 1.86 eV none does, and only at 3.02 eV do they all. The first polarisation lies at 47° from b and the last at 28° from c, 85° apart. In between, the strongest absorption falls back to 0.00 per μm, at 1.16 eV.", "Up to 8 eV, the mean ε₂, smoothed, has peaks of 7.6 at 1.0 eV, 1.5 at 4.4 eV, 1.3 at 5.2 eV and 0.37 at 6.4 eV.", "Light of 589 nm lies above the direct gap, so the index there is the real part of a complex one, which we haven't tested and which can change fast with the wavelength. The mean index rises by 0.1646 from 656 to 486 nm, for an Abbe number of 3.5, which doesn't count, since the crystal absorbs at or near those wavelengths.", "The mean indices, the absorption, its onsets and the efficiency are from n and k averaged over the three principal polarisations, whose permittivities are the eigenvalues of the complex tensor. The electronic permittivity is the mean of those eigenvalues in the static limit, and so needn't be the mean index squared. At 589 nm the three polarisations have indices of 1.35, 1.64 and 1.71, and coefficients 4πk/λ of 0.03, 0.05 and 0.21 per μm. The onsets that are given for single polarisations are for linear ones, which needn't be these. Where the polarisations differ much, a real film or powder can be far from their mean, depending on its grains' size and orientation.", "Sunlight (AM1.5G) offers 53.1 mA/cm² above the band gap of 0.82 eV, of which a film 500 nm thick on a mirror, with no reflection at its front, absorbs 14.0 by direct transitions. With only the radiative loss of a perfect absorber with that gap, a film's efficiency would be 6.5%. That is as uncertain as the absorption near the edge.", "At photon energies where a polarisation has a negative ε₁ and an ε₂ under 0.05, it reflects light and hardly absorbs it, so its k counts as zero in the absorption, the onsets and the efficiency. That holds for a uniform film, and for these smeared lines, which have no far tails. Lines with tails could absorb much of that light, and so could a film of very fine grains, unless all three ε₁ are negative. Counting that k would raise the efficiency from 6.5 to 14.1%. Part of the solar current comes from photon energies at which a polarisation has a negative ε₁, and a flat face would reflect over 90% of its light. Leaving those k out would lower the efficiency from 6.5 to 5.5%.", "The shift exceeds the gap that it corrects, so the strength of the absorption near the edge is uncertain. Where that absorption is strong, the index is uncertain too, even at long wavelengths. In a magnet one shift for all transitions is crude, and those within an ion's own shell, which colour many such crystals, are missing.", "The remaining notes are on the crystal's structure and ground state.", "The magnetic order is undecided, since the lowest states are too close to rank with confidence.", "Without a U, the gap in r²SCAN of a compound with moments on an open d shell can be several times too narrow."]}, "run_times": {"this_property": ["HSE06 single point with band energies, 2 runs (34 atoms, 18 k-points, spin-polarised): 86 s (bands at 6 k-points) and 1.8 min (bands at 7 k-points) on 16 vCPUs (AMD EPYC).", "PBEsol+U single point, 2 runs (34 atoms, 6 k-points, spin-polarised): 12 to 14 s each on 4 vCPUs (AMD EPYC).", "PBEsol+U search for the lowest filling of the orbitals (34 atoms, 6 k-points, spin-polarised, light settings): 1.7 min on 4 vCPUs (AMD EPYC).", "HSE06 single point with band energies (34 atoms, 18 k-points, bands at 6 k-points, spin-polarised): 18 min on 16 vCPUs (AMD EPYC).", "r²SCAN single point with independent-particle optics, 2 runs (34 atoms, 105 k-points, spin-polarised): 56 s (1 k-point for the optics, 59 empty bands) and 63 min (117 empty bands) on 16 vCPUs (AMD EPYC).", "Together these used 23 vCPU-hours."]}}